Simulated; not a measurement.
{"defect": "F in place of O", "place": "2.1 Å from the electrode's outer plane at interface 1", "stack": "orthorhombic Hf₀.₅Zr₀.₅O₂ between W(001) electrodes", "series": ["F in place of O, in a stack of orthorhombic Hf₀.₅Zr₀.₅O₂ between W(001) electrodes, by its depth", "Impurities in place of O at interface 1, in a stack of orthorhombic Hf₀.₅Zr₀.₅O₂ between W(001) electrodes, by the element", "F in place of O at the interface, for orthorhombic Hf₀.₅Zr₀.₅O₂ between electrodes, by the electrode"], "model": "The clean cell has 258 atoms and an area of 133 Å², with sides of 11.4 and 11.7 Å. It repeats the electrode and the oxide with no vacuum, so it's a shorted capacitor with two interfaces, whose outer planes of metal are 18.3 Å apart. The electrode is 6 atomic planes of bcc W(001). It's strained by +3.0% and −1.2% in the plane, to fit the oxide, which has r²SCAN's lattice. The oxide has its exact formula, with no further oxygen for the electrode. Its interior is polarised across the layers, from interface 2 towards interface 1, and its planes of Hf and Zr alternate. From interface 1 to 2, its planes of 10 cations have 10, 20, 20, 20, 20, 18 and 12 O atoms before, between and after them. At interface 2 the electrode has drawn O outwards, so that the oxide's outer layers there are rebuilt and have O vacancies of their own. The learned potential PET-MAD annealed its faces from 2200 K, with springs that kept the electrode whole and the layers from mixing. r²SCAN took the lowest of 3 such stacks, tried 14 local disturbances on it (none of the last round lowered it by over 0.06 eV), and relaxed its atoms and period. It is one model, and a real interface has many structures.", "method": "Plane-wave PAW DFT, with waves that fade out about a cutoff of 510 eV and end at 561, a shifted 2×2×1 k-mesh and 0.2 eV of Gaussian smearing, extrapolated to none. The meta-GGA r²SCAN relaxed all the atoms. The screened hybrid HSE06, the meta-GGA LAK and the GGA PBEsol are single points on its structures. Each functional's last run had a search for lower electronic states, and a free spin unless a note says otherwise. A hybrid gives the oxide the widest gap of these, and is the least suited to the metal. The learned potential PET-MAD relaxed 14 starts at this site. r²SCAN relaxed 2 of the resulting forms. Before r²SCAN's lowest form was chosen, another learned potential relaxed 64 distortions of the best so far, and r²SCAN relaxed 3 of the new forms that it gave. The lattice is the clean stack's. Every formation energy includes r²SCAN's step to a 4×4×1 mesh, which is +0.01 eV. The oxide's band edges are its bulk's in the same functional, lined up by the potential at its inner atoms. The cell is neutral, so any charge on the defect comes from the electrodes, whose Fermi level sets it. Every value is for this cell's 7.5 × 10¹³ defects per cm², with no correction to a lone defect. Inside the oxide that density favours smaller charges, lowers a positive defect's levels and raises a negative one's. No value has vibrations or temperature.", "known_errors": "Against 10 measured barriers for electrons, in stacks with stoichiometric interfaces, HSE06 was 1.34 eV off on average (42% of their size), mostly too low. That failed our check, as it did no better between like cases than predicting no change. Against 8 measured barriers for electrons, in stacks with oxidised interfaces, HSE06 was 0.80 eV off on average (25% of their size), mostly too low. That failed our check, as it did no better between like cases than predicting no change. A defect's shift of the barrier had the measured sign in 9 of 9 cases in HSE06, as a median over sites, though 7 of those medians were under 0.1 eV. No formation energy or size of a shift was checked. Where this model's barriers differ from a real gate's, a defect inside the oxide can take another charge there, and its energy differs by about its charge times that. In r²SCAN, doubling the cell's area (at one k-point) lowered the formation energies of charged defects inside the oxide by 0.07 to 0.21 eV in HfO₂ (four cases, averaging 3.5% of their mean size) and by 0.4 to 0.5 eV in SiO₂ (three, 23%). It moved two in amorphous Al₂O₃ by −0.1 and +0.7 eV, the second of which had rebuilt the small cell's glass, and two at an interface by up to 0.06 eV. A harder search, from other random starts, agreed within 0.02 eV in 22 of 23 sampled cases, and lowered one O vacancy in a glass by 1.4 eV (23%). Both used only PET-MAD. Further starts from another learned potential lowered 5 of 50 cases by over 0.1 eV, by a median of 0.4 eV (19%) and up to 4.8, and the method says whether this case had those. No search annealed, so a lower form can still be missed, above all in a glass.", "notes": ["In PBEsol the oxide's inner atoms hold a little charge at the Fermi level, in the tails of the electrode's states or in states of their own."], "conventions": "A formation energy exchanges atoms with F₂ molecules and O₂ molecules. Edges and peaks count from the Fermi level, and the near atoms' places from the defect, with z rising through the oxide from interface 1 to 2. The barrier runs from the Fermi level to the oxide's conduction edge. The bands' shift fades towards a far electrode because the two are shorted. The barrier's shift follows that of the bands back to the nearer interface, and a positive one raises the electrode's effective work function. A peak is one in the density of Kohn–Sham states on the oxide's atoms near the defect, between −5 and +2.8 eV, and isn't a charge transition level. An orbital of both spins that lay wholly on those atoms would count as two states.", "the_site_in_the_clean_stack_in_r²SCAN": [{"atom": "O82", "bonds_angstrom": ["W 2.03", "Hf 2.07", "Hf 2.15"], "bader_charge": -1.34}], "formation_energy_eV": {"HSE06": 0.53, "LAK": 0.46, "r²SCAN": 0.53, "PBEsol": 0.64}, "electron_barrier_of_the_clean_interface_eV": {"HSE06": 1.09, "LAK": 0.78, "r²SCAN": 0.76, "PBEsol": 0.59}, "shift_of_that_barrier_eV": {"HSE06": -0.09, "LAK": -0.07, "r²SCAN": -0.07, "PBEsol": -0.05}, "agreement_of_the_functionals": {"formation_energy": "the same sign in all, with a spread of 0.18 eV, or 33% of its mean size", "shift_of_the_barrier": "the same sign in all, with a spread of 0.04 eV, or 57% of its mean size"}, "relaxed_structure": {"r²SCAN": {"bonds_angstrom": {"F259": {"Hf92": 2.17, "W75": 2.2, "Hf93": 2.24}}, "largest_move_of_a_host_atom_angstrom": {"within 5 Å": 0.16, "beyond": 0.06}, "near_atoms_angstrom": {"F259": [0.0, 0.0, 0.0], "Hf92": [-0.46, 2.05, 0.54], "W75": [0.11, 0.56, -2.12], "Hf93": [0.42, -2.16, 0.44], "O111": [-0.21, 0.81, 2.37], "O102": [1.92, -1.13, 1.58], "O81": [-1.54, -2.33, -0.2], "O99": [-2.38, 1.34, 1.41], "O112": [-0.73, -1.98, 2.27], "O114": [1.41, 2.55, 1.66], "Zr122": [-1.83, -0.39, 2.84], "Zr123": [1.71, 0.61, 2.93], "W69": [-1.62, -2.23, -2.21], "W66": [2.92, -1.36, -2.11], "O101": [-3.34, -1.17, 1.62], "O83": [-1.56, 3.57, -0.51], "W76": [-2.52, 2.28, -1.98]}}}, "other_minima_without_the_electronic_search": {"r²SCAN": [{"eV_higher": 0.11, "bonded_to": "two Hf and one W"}]}, "electrons": {"HSE06": {"oxide_edges_nearest_the_defect_in_the_clean_stack_eV": {"valence": -4.47, "conduction": 1.09}, "those_edges_as_the_layer_of_defects_shifts_them_eV": {"valence": -4.52, "conduction": 1.04}, "peaks_that_it_adds_in_that_gap": "none found", "bader_electrons_gained_by_the_electrode": 0.3, "bader_charges": {"F259": -0.84, "Hf92": 2.39, "W75": -0.03, "Hf93": 2.61}, "their_changes_from_the_clean_stack": {"Hf92": -0.06, "W75": -0.26, "Hf93": -0.03}, "spin_on_the_near_atoms_muB": 0.0, "shift_of_the_oxide's_bands_eV_by_distance_from_that_interface": {"4 Å": -0.05, "7 Å": -0.06, "9 Å": -0.05, "12 Å": -0.04, "14 Å": -0.02}}, "LAK": {"oxide_edges_nearest_the_defect_in_the_clean_stack_eV": {"valence": -3.79, "conduction": 0.79}, "those_edges_as_the_layer_of_defects_shifts_them_eV": {"valence": -3.83, "conduction": 0.74}, "peaks_that_it_adds_in_that_gap": "none found", "bader_electrons_gained_by_the_electrode": 0.31, "bader_charges": {"F259": -0.84, "Hf92": 2.39, "W75": -0.04, "Hf93": 2.61}, "their_changes_from_the_clean_stack": {"Hf92": -0.07, "W75": -0.27, "Hf93": -0.03}, "spin_on_the_near_atoms_muB": 0.23, "shift_of_the_oxide's_bands_eV_by_distance_from_that_interface": {"4 Å": -0.04, "7 Å": -0.05, "9 Å": -0.04, "12 Å": -0.03, "14 Å": -0.02}}, "r²SCAN": {"oxide_edges_nearest_the_defect_in_the_clean_stack_eV": {"valence": -3.69, "conduction": 0.76}, "those_edges_as_the_layer_of_defects_shifts_them_eV": {"valence": -3.73, "conduction": 0.73}, "peaks_that_it_adds_in_that_gap": "none found", "bader_electrons_gained_by_the_electrode": 0.29, "bader_charges": {"F259": -0.83, "Hf92": 2.34, "W75": -0.02, "Hf93": 2.56}, "their_changes_from_the_clean_stack": {"Hf92": -0.07, "W75": -0.25, "Hf93": -0.03}, "spin_on_the_near_atoms_muB": 0.0, "shift_of_the_oxide's_bands_eV_by_distance_from_that_interface": {"4 Å": -0.04, "7 Å": -0.04, "9 Å": -0.04, "12 Å": -0.03, "14 Å": -0.02}}, "PBEsol": {"oxide_edges_nearest_the_defect_in_the_clean_stack_eV": {"valence": -3.28, "conduction": 0.59}, "those_edges_as_the_layer_of_defects_shifts_them_eV": {"valence": -3.3, "conduction": 0.57}, "peaks_that_it_adds_in_that_gap": "none found", "bader_electrons_gained_by_the_electrode": 0.27, "bader_charges": {"F259": -0.81, "Hf92": 2.24, "W75": 0.01, "Hf93": 2.44}, "their_changes_from_the_clean_stack": {"Hf92": -0.06, "W75": -0.23, "Hf93": -0.03}, "spin_on_the_near_atoms_muB": 0.0, "shift_of_the_oxide's_bands_eV_by_distance_from_that_interface": {"4 Å": -0.03, "7 Å": -0.03, "9 Å": -0.03, "12 Å": -0.02, "14 Å": -0.02}}}, "run_times": ["search of the defect's forms with the learned potential PET-MAD (258 atoms): 459 s on 16 vCPUs (AMD EPYC).", "relaxation with r²SCAN, 6 runs (258 atoms): 137 to 1,763 s each on 16 vCPUs (AMD EPYC, Intel Xeon).", "single point with r²SCAN, 4 runs (258 atoms): 393 to 1,776 s each on 32 vCPUs (AMD EPYC, Intel Xeon).", "relaxations with a learned potential, and not DFT (258 atoms): 10 s on one shared H100.", "single point with HSE06 (258 atoms): 244 s on one H100.", "single point with HSE06 (258 atoms): 281 s on one H200.", "single point with LAK, 2 runs (258 atoms): 1,555 to 3,308 s each on 32 vCPUs (AMD EPYC, Intel Xeon).", "single point with PBEsol, 2 runs (258 atoms): 696 to 1,042 s each on 32 vCPUs (AMD EPYC, Intel Xeon)."]}